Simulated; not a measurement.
{"formula": "NbAgGa2", "space_group": "P4/mmm", "property": "electric field gradients and quadrupole couplings", "method": {"name": "r²SCAN", "program": "dft", "known_error": "In our tests on 74 crystals, 83 quadrupole couplings of various elements lay typically 10% from the measured ones, and within 25% four times in five, though small ones can be far off."}, "notes": ["The gradients are for atoms at rest. Vzz is the tensor's principal value of largest size. A coupling is the size of eQVzz/h, for the isotope's tabulated quadrupole moment Q (Stone, IAEA, INDC(NDS)-0833, 2021)."], "caution": "Some of these results are doubtful; see the notes after them.", "values": {"sites": {"Nb": {"Vzz_1e21_V_per_m2": -0.02}, "Ag": {"Vzz_1e21_V_per_m2": 9.62, "asymmetry": 0.0}, "Ga": {"Vzz_1e21_V_per_m2": 9.42, "asymmetry": 0.42, "Vzz_axis": "at right angles to c", "isotope": "69Ga", "quadrupole_coupling_size_MHz": 38.9, "highest_NQR_line_MHz": 20.0}}}, "structure": {"cell": {"a": 4.136, "c": 3.781}, "sites": [["Nb", "1a", 0, 0, 0], ["Ag", "1c", 0.5, 0.5, 0], ["Ga", "2e", 0, 0.5, 0.5]], "relaxed_in": "r²SCAN", "starting_structure": "a calculated one from the Alexandria database"}, "ground_state": {"method": "r²SCAN", "program": "dft", "energy_above_hull_meV_per_atom": 101, "magnetic_order": "none"}, "notes_on_the_results": {"notes": ["By Löwdin's projections, Ga's p orbital along the axis of Vzz holds 0.65 electrons, and the two across it 0.82 each on average. These counts move charge from anions to cations, so they compare only between sites with like neighbours, and to about 0.03 electron. In our tests an imbalance of under 0.2 electron followed the gradient poorly.", "At Nb and Ag, a coarser mesh of k-points may change the gradient by up to a quarter, or by 0.04 × 10²¹ V/m² where it is small.", "At Nb the asymmetry comes out as 0.00, and 93Nb's coupling and highest NQR line as 0.14 and 0.023 MHz. Only Vzz is given as a value, and it shows only that the gradient is near zero, since in a metal so small a one may be mostly the k-mesh's noise."]}, "run_times": {"this_property": ["r²SCAN single point with electric field gradients (4 atoms, 15,162 k-points): 18 s on 16 vCPUs (Intel Xeon).", "r²SCAN single point with electric field gradients (4 atoms, 5,880 k-points): 27 s on 4 vCPUs (AMD EPYC).", "r²SCAN single point (4 atoms, 3,072 k-points): 16 s on 4 vCPUs (Intel Xeon).", "Together these used 7.7 vCPU-minutes."]}}